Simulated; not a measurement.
{"material": "PbFI on Bi₂Te₃", "family": "stacked monolayers of unlike semiconductors", "design": {"first": "Bi2Te3", "second": "PbFI"}, "what": "The band offsets of one monolayer on another. The barrier for an electron is the second sheet's conduction edge less the first's, and for a hole the first's valence edge less the second's. Where a sheet's two faces are of different elements, the one named last faces the other sheet. A polar sheet's free structure may be given either way up. No sheet's stability was tested. Structures are Cartesian, in Å.", "method": "The programs are VASP 6.6.1 (our patched build r9) and our DFT code, both without spin polarisation. Each free sheet is relaxed in r²SCAN+rVV10 in VASP, within its structure type, after a rough relaxation in PBEsol. Its band edges against the vacuum are from HSE06 in VASP, plus a shift by spin–orbit coupling. Its r²SCAN edges, which are given for comparison, are also VASP's, without the coupling. For Bi₂Te₃, the spin–orbit shift is the difference between HSE06's bands with and without the coupling, in our DFT code. That sheet's bands are then interpolated onto a finer k-mesh, with the help of r²SCAN's bands with the coupling, also from our DFT code. For PbFI, the spin–orbit shift is the difference between HSE06's bands with and without the coupling, in our DFT code. That sheet's bands are then interpolated onto a finer k-mesh, with the help of r²SCAN's bands with the coupling, also from our DFT code. A slightly strained common cell gives the spacing, the binding and the dipole that joining makes, which is added to the offsets. The stack is relaxed in r²SCAN+rVV10 in VASP, with no dipole correction, and then in our DFT code, with a dipole correction, to forces of 0.03 eV/Å. Its binding and dipole are from single points in r²SCAN+rVV10 in our DFT code, with a dipole correction and without spin–orbit coupling. The common cell stands for a twisted or incommensurate stack, on which the spacing and binding depend. The sheets' mixing of states and screening of each other are left out, as are excitons, and an alloy is one ordered cell. The check against measurements used only VASP, with spin–orbit shifts from r²SCAN, so the steps in our DFT code are untested against measurement.", "check_against_measurements": {"summary": "No barrier for electrons was scored against a measurement in this family. Five between dichalcogenides of Mo, W or Pt were missed by 0.07 eV on average (Baranowski 2017, Li 2021, Catanzaro 2023, Zhao 2024, Zhang 2025). The one that was found for another sheet, from MoS₂ into BN, is converted from two measurements for holes that disagree (Xing 2020, Huberich 2026), and the calculation is 1.3 eV under their mean. The barrier for holes failed its check, mostly through doubtful measurements that it missed by up to 2.8 eV, as from WSe₂ into SnS₂ (Zribi 2019). It was 0.4 to 0.5 eV too small into BN from three dichalcogenides (Ulstrup 2019, Sushko 2020, Magorrian 2022), and 0.4 too large from MoSe₂ into PbI₂ (Xiao 2020). From WS₂ into GaS it is 0.97 eV, against 0.58 for stoichiometric GaS and 0.92 for a sulphur-poor film (Lu 2021). The least change below is a guess from those misses. No binding energy was checked.", "properties": {"barrier for electrons": {"bar": "unchecked", "least_change_taken_as_resolved": "0.6 eV"}}, "failed": {"barrier for holes": "an error in a change of 1.12 eV, against a bar of 0.35 and 1.07 for predicting no change, mostly through three doubtful measurements among nine"}}, "first": {"name": "Bi2Te3", "formula": "Bi2Te3", "structure_type": "five planes, like Bi₂Te₃", "edges_against_the_facing_vacuum_eV": {"r2SCAN": {"valence": -5.629, "conduction": -4.309}, "HSE06": {"valence": -5.79, "conduction": -4.307}, "HSE06_with_spin_orbit_shift": {"valence": -5.586, "conduction": -5.146}}, "edges_in_this_cell's_zone": ["0.28 Å⁻¹ from Γ", "Γ"], "gap_eV": 0.439, "least_direct_gap_eV": 0.609, "vacuum_rise_from_far_to_facing_side_eV": -0.0, "before_relaxing": {"symbols": ["Te", "Bi", "Te", "Bi", "Te"], "cell": [[4.5, 0.0, 0.0], [-2.25, 3.897114, 0.0], [0.0, 0.0, 20.0]], "positions": [[0.0, 0.0, 7.0], [0.0, 2.598076, 8.5], [2.25, 1.299038, 10.0], [0.0, 0.0, 11.5], [0.0, 2.598076, 13.0]]}, "relaxed": {"symbols": ["Te", "Bi", "Te", "Bi", "Te"], "cell": [[4.37051, 0.0, 0.0], [-2.185255, 3.784972, 0.0], [0.0, 0.0, 21.554565]], "positions": [[0.0, 0.0, 7.0], [-0.0, 2.523315, 8.7212], [2.185255, 1.261657, 10.777283], [-0.0, 0.0, 12.833365], [0.0, 2.523315, 14.554565]]}}, "second": {"name": "PbFI", "formula": "PbIF", "structure_type": "square, like PbFCl", "edges_against_the_facing_vacuum_eV": {"r2SCAN": {"valence": -6.856, "conduction": -4.096}, "HSE06": {"valence": -7.173, "conduction": -3.957}, "HSE06_with_spin_orbit_shift": {"valence": -6.851, "conduction": -4.159}}, "edges_in_this_cell's_zone": ["0.31 Å⁻¹ from Γ", "Γ"], "gap_eV": 2.692, "least_direct_gap_eV": 3.078, "vacuum_rise_from_far_to_facing_side_eV": 0.0, "before_relaxing": {"symbols": ["I", "Pb", "F", "F", "Pb", "I"], "cell": [[3.944, 0.0, 0.0], [0.0, 3.944, 0.0], [0.0, 0.0, 20.2392]], "positions": [[0.0, 1.972, 7.0], [1.972, 0.0, 8.89], [0.0, 0.0, 10.1196], [1.972, 1.972, 10.1196], [0.0, 1.972, 11.3492], [1.972, 0.0, 13.2392]]}, "relaxed": {"symbols": ["I", "Pb", "F", "F", "Pb", "I"], "cell": [[4.173174, 0.0, 0.0], [0.0, 4.173174, 0.0], [0.0, 0.0, 20.123695]], "positions": [[0.0, 2.086587, 7.0], [2.086587, 0.0, 8.608933], [0.0, 0.0, 10.061847], [2.086587, 2.086587, 10.061847], [0.0, 2.086587, 11.514761], [2.086587, 0.0, 13.123695]]}}, "alignment": "type I, with both carriers lowest in Bi₂Te₃", "barriers_from_first_into_second_eV": {"electron": 0.908, "hole": 1.344}, "stack": {"principal_strains": [[0.0053, -0.0137], [0.0143, -0.0052]], "spacing_A": 3.668, "rigid_binding_meV_per_A2": 11.3, "rise_of_second_sheet_by_the_dipole_eV": -0.079, "before_relaxing": {"symbols": ["Te", "Bi", "Te", "Bi", "Te", "Te", "Bi", "Te", "Bi", "Te", "Te", "Bi", "Te", "Bi", "Te", "Te", "Bi", "Te", "Bi", "Te", "Te", "Bi", "Te", "Bi", "Te", "Te", "Bi", "Te", "Bi", "Te", "Te", "Bi", "Te", "Bi", "Te", "Te", "Bi", "Te", "Bi", "Te", "Te", "Bi", "Te", "Bi", "Te", "Te", "Bi", "Te", "Bi", "Te", "Te", "Bi", "Te", "Bi", "Te", "Te", "Bi", "Te", "Bi", "Te", "Te", "Bi", "Te", "Bi", "Te", "Te", "Bi", "Te", "Bi", "Te", "Te", "Bi", "Te", "Bi", "Te", "I", "Pb", "F", "F", "Pb", "I", "I", "Pb", "F", "F", "Pb", "I", "I", "Pb", "F", "F", "Pb", "I", "I", "Pb", "F", "F", "Pb", "I", "I", "Pb", "F", "F", "Pb", "I", "I", "Pb", "F", "F", "Pb", "I", "I", "Pb", "F", "F", "Pb", "I", "I", "Pb", "F", "F", "Pb", "I", "I", "Pb", "F", "F", "Pb", "I", "I", "Pb", "F", "F", "Pb", "I", "I", "Pb", "F", "F", "Pb", "I", "I", "Pb", "F", "F", "Pb", "I", "I", "Pb", "F", "F", "Pb", "I", "I", "Pb", "F", "F", "Pb", "I"], "cell": [[13.154201, 0.0, 0.0], [2.413022, 18.702781, 0.0], [0.0, 0.0, 31.30526]], "positions": [[13.242463, 7.481112, 7.0], [11.035385, 6.23426, 8.7212], [11.064807, 8.727965, 10.777283], [13.242463, 7.481112, 12.833365], [11.035385, 6.23426, 14.554565], [11.005965, 3.740556, 7.0], [8.798887, 2.493704, 8.7212], [8.828309, 4.987408, 10.777283], [11.005965, 3.740556, 12.833365], [8.798887, 2.493704, 14.554565], [8.769467, 0.0, 7.0], [8.975412, 17.455929, 8.7212], [6.591811, 1.246852, 10.777283], [8.769467, 0.0, 12.833365], [8.975412, 17.455929, 14.554565], [13.330725, 14.962225, 7.0], [11.123647, 13.715372, 8.7212], [11.153069, 16.209077, 10.777283], [13.330725, 14.962225, 12.833365], [11.123647, 13.715372, 14.554565], [11.094227, 11.221669, 7.0], [8.88715, 9.974816, 8.7212], [8.916571, 12.468521, 10.777283], [11.094227, 11.221669, 12.833365], [8.88715, 9.974816, 14.554565], [8.857729, 7.481112, 7.0], [6.650652, 6.23426, 8.7212], [6.680073, 8.727965, 10.777283], [8.857729, 7.481112, 12.833365], [6.650652, 6.23426, 14.554565], [6.621231, 3.740556, 7.0], [4.414154, 2.493704, 8.7212], [4.443575, 4.987408, 10.777283], [6.621231, 3.740556, 12.833365], [4.414154, 2.493704, 14.554565], [4.384734, 0.0, 7.0], [4.590678, 17.455929, 8.7212], [2.207077, 1.246852, 10.777283], [4.384734, 0.0, 12.833365], [4.590678, 17.455929, 14.554565], [8.945991, 14.962225, 7.0], [6.738914, 13.715372, 8.7212], [6.768335, 16.209077, 10.777283], [8.945991, 14.962225, 12.833365], [6.738914, 13.715372, 14.554565], [6.709493, 11.221669, 7.0], [4.502416, 9.974816, 8.7212], [4.531837, 12.468521, 10.777283], [6.709493, 11.221669, 12.833365], [4.502416, 9.974816, 14.554565], [4.472996, 7.481112, 7.0], [2.265918, 6.23426, 8.7212], [2.29534, 8.727965, 10.777283], [4.472996, 7.481112, 12.833365], [2.265918, 6.23426, 14.554565], [2.236498, 3.740556, 7.0], [13.183621, 2.493704, 8.7212], [13.213042, 4.987408, 10.777283], [2.236498, 3.740556, 12.833365], [13.183621, 2.493704, 14.554565], [0.0, 0.0, 7.0], [13.360145, 17.455929, 8.7212], [10.976544, 1.246852, 10.777283], [0.0, 0.0, 12.833365], [13.360145, 17.455929, 14.554565], [4.561258, 14.962225, 7.0], [2.35418, 13.715372, 8.7212], [2.383602, 16.209077, 10.777283], [4.561258, 14.962225, 12.833365], [2.35418, 13.715372, 14.554565], [2.32476, 11.221669, 7.0], [13.271883, 9.974816, 8.7212], [13.301304, 12.468521, 10.777283], [2.32476, 11.221669, 12.833365], [13.271883, 9.974816, 14.554565], [12.627569, 15.532999, 24.30526], [9.98117, 16.868911, 22.696327], [11.946521, 17.536868, 21.243413], [10.662218, 14.865042, 21.243413], [12.627569, 15.532999, 19.790499], [9.98117, 16.868911, 18.181565], [13.989664, 11.52526, 24.30526], [11.343265, 12.861173, 22.696327], [13.308616, 13.529129, 21.243413], [12.024313, 10.857303, 21.243413], [13.989664, 11.52526, 19.790499], [11.343265, 12.861173, 18.181565], [8.696867, 14.197086, 24.30526], [6.050468, 15.532999, 22.696327], [8.015819, 16.200955, 21.243413], [6.731516, 13.529129, 21.243413], [8.696867, 14.197086, 19.790499], [6.050468, 15.532999, 18.181565], [10.058962, 10.189347, 24.30526], [7.412564, 11.52526, 22.696327], [9.377914, 12.193216, 21.243413], [8.093611, 9.52139, 21.243413], [10.058962, 10.189347, 19.790499], [7.412564, 11.52526, 18.181565], [11.421058, 6.181608, 24.30526], [8.774659, 7.517521, 22.696327], [10.74001, 8.185478, 21.243413], [9.455707, 5.513652, 21.243413], [11.421058, 6.181608, 19.790499], [8.774659, 7.517521, 18.181565], [12.783153, 2.173869, 24.30526], [10.136754, 3.509782, 22.696327], [12.102105, 4.177739, 21.243413], [10.817802, 1.505913, 21.243413], [12.783153, 2.173869, 19.790499], [10.136754, 3.509782, 18.181565], [4.766165, 12.861173, 24.30526], [2.119767, 14.197086, 22.696327], [4.085117, 14.865042, 21.243413], [2.800814, 12.193216, 21.243413], [4.766165, 12.861173, 19.790499], [2.119767, 14.197086, 18.181565], [6.12826, 8.853434, 24.30526], [3.481862, 10.189347, 22.696327], [5.447213, 10.857303, 21.243413], [4.16291, 8.185478, 21.243413], [6.12826, 8.853434, 19.790499], [3.481862, 10.189347, 18.181565], [7.490356, 4.845695, 24.30526], [4.843957, 6.181608, 22.696327], [6.809308, 6.849565, 21.243413], [5.525005, 4.177739, 21.243413], [7.490356, 4.845695, 19.790499], [4.843957, 6.181608, 18.181565], [8.852451, 0.837956, 24.30526], [6.206053, 2.173869, 22.696327], [8.171403, 2.841826, 21.243413], [6.8871, 0.17, 21.243413], [8.852451, 0.837956, 19.790499], [6.206053, 2.173869, 18.181565], [2.197559, 7.517521, 24.30526], [12.705361, 8.853434, 22.696327], [1.516511, 9.52139, 21.243413], [13.386408, 6.849565, 21.243413], [2.197559, 7.517521, 19.790499], [12.705361, 8.853434, 18.181565], [3.559654, 3.509782, 24.30526], [0.913256, 4.845695, 22.696327], [2.878606, 5.513652, 21.243413], [1.594303, 2.841826, 21.243413], [3.559654, 3.509782, 19.790499], [0.913256, 4.845695, 18.181565], [7.334771, 18.204824, 24.30526], [2.275351, 0.837956, 22.696327], [4.240702, 1.505913, 21.243413], [5.369421, 17.536868, 21.243413], [7.334771, 18.204824, 19.790499], [2.275351, 0.837956, 18.181565], [3.40407, 16.868911, 24.30526], [13.911872, 18.204824, 22.696327], [0.31, 0.17, 21.243413], [14.592919, 16.200955, 21.243413], [3.40407, 16.868911, 19.790499], [13.911872, 18.204824, 18.181565]]}, "relaxed": {"symbols": ["Te", "Bi", "Te", "Bi", "Te", "Te", "Bi", "Te", "Bi", "Te", "Te", "Bi", "Te", "Bi", "Te", "Te", "Bi", "Te", "Bi", "Te", "Te", "Bi", "Te", "Bi", "Te", "Te", "Bi", "Te", "Bi", "Te", "Te", "Bi", "Te", "Bi", "Te", "Te", "Bi", "Te", "Bi", "Te", "Te", "Bi", "Te", "Bi", "Te", "Te", "Bi", "Te", "Bi", "Te", "Te", "Bi", "Te", "Bi", "Te", "Te", "Bi", "Te", "Bi", "Te", "Te", "Bi", "Te", "Bi", "Te", "Te", "Bi", "Te", "Bi", "Te", "Te", "Bi", "Te", "Bi", "Te", "I", "Pb", "F", "F", "Pb", "I", "I", "Pb", "F", "F", "Pb", "I", "I", "Pb", "F", "F", "Pb", "I", "I", "Pb", "F", "F", "Pb", "I", "I", "Pb", "F", "F", "Pb", "I", "I", "Pb", "F", "F", "Pb", "I", "I", "Pb", "F", "F", "Pb", "I", "I", "Pb", "F", "F", "Pb", "I", "I", "Pb", "F", "F", "Pb", "I", "I", "Pb", "F", "F", "Pb", "I", "I", "Pb", "F", "F", "Pb", "I", "I", "Pb", "F", "F", "Pb", "I", "I", "Pb", "F", "F", "Pb", "I", "I", "Pb", "F", "F", "Pb", "I"], "cell": [[13.154201, 0.0, 0.0], [2.413022, 18.702781, 0.0], [0.0, 0.0, 31.389276]], "positions": [[13.148885, 7.414115, 7.0463], [10.954539, 6.192891, 8.78819], [11.017383, 8.716851, 10.834798], [13.207291, 7.493791, 12.918106], [11.018871, 6.250847, 14.673993], [10.900556, 3.698406, 7.057135], [8.713103, 2.459352, 8.784721], [8.76539, 4.96175, 10.863041], [10.957808, 3.737014, 12.945056], [8.738293, 2.471796, 14.635138], [11.100173, 18.674388, 7.039233], [8.891836, 17.428469, 8.744383], [6.500066, 1.227157, 10.838338], [8.693419, -6e-05, 12.869543], [8.891921, 17.475945, 14.60004], [13.26708, 14.932449, 7.026324], [11.055831, 13.683395, 8.735224], [11.081039, 16.196273, 10.800528], [13.275502, 14.968723, 12.822101], [11.078353, 13.766994, 14.565903], [11.022425, 11.16658, 7.027686], [8.82131, 9.936057, 8.766755], [8.874276, 12.470128, 10.800929], [11.056965, 11.241471, 12.870396], [8.881764, 10.00305, 14.62737], [8.762746, 7.423485, 7.058306], [6.571937, 6.188876, 8.789223], [6.646723, 8.703287, 10.832746], [8.841038, 7.48386, 12.92017], [6.639024, 6.245156, 14.626405], [6.524849, 3.6904, 7.057252], [4.319463, 2.457959, 8.771348], [4.363224, 4.952632, 10.85134], [6.565137, 3.73497, 12.906905], [4.350205, 2.509332, 14.646619], [6.709956, 18.674195, 7.024983], [4.513062, 17.435683, 8.753391], [2.114231, 1.247432, 10.843974], [4.302171, 0.01041, 12.896438], [4.526497, 17.438897, 14.63621], [8.875299, 14.93058, 7.013848], [6.675253, 13.689151, 8.744943], [6.698265, 16.21811, 10.805459], [8.881345, 14.981329, 12.857604], [6.703893, 13.725237, 14.602758], [6.634258, 11.172655, 7.04], [4.438412, 9.931157, 8.769773], [4.505656, 12.45845, 10.802311], [6.696091, 11.230406, 12.87396], [4.502243, 9.998769, 14.574082], [4.386673, 7.416284, 7.057453], [2.180747, 6.186705, 8.77786], [2.241767, 8.689337, 10.825138], [4.448209, 7.48041, 12.884329], [2.25147, 6.279356, 14.641503], [2.133164, 3.689859, 7.044767], [13.094866, 2.464342, 8.78205], [13.132838, 4.975543, 10.86099], [2.173301, 3.746868, 12.932117], [13.131004, 2.483805, 14.681433], [15.474443, 18.681928, 7.038188], [13.285054, 17.429731, 8.759376], [10.903095, 1.236276, 10.851924], [-0.063203, -5e-05, 12.916077], [13.281793, 17.428129, 14.584885], [4.488175, 14.93615, 7.025781], [2.292627, 13.684503, 8.749582], [2.333845, 16.208074, 10.811711], [4.518767, 14.968552, 12.868141], [2.314505, 13.71685, 14.547538], [2.257734, 11.168424, 7.039678], [13.202446, 9.929642, 8.756342], [13.254573, 12.443427, 10.793062], [2.300797, 11.228201, 12.832446], [13.265498, 10.042723, 14.591567], [12.6838, 15.55074, 24.335135], [10.032688, 16.886605, 22.750133], [12.005603, 17.554678, 21.316838], [10.702836, 14.866173, 21.331939], [12.681786, 15.551009, 19.912775], [10.088129, 16.849171, 18.300067], [14.04227, 11.530783, 24.334067], [11.386287, 12.866857, 22.763926], [13.35757, 13.53959, 21.341603], [12.050444, 10.847431, 21.334248], [14.037116, 11.530056, 19.913706], [11.409661, 12.838156, 18.340326], [8.750397, 14.210645, 24.349826], [6.113545, 15.554307, 22.760923], [8.070863, 16.213524, 21.295031], [6.789383, 13.546105, 21.321085], [8.746449, 14.205918, 19.876391], [6.113116, 15.561103, 18.256837], [10.102415, 10.188088, 24.345438], [7.465109, 11.529295, 22.758654], [9.41525, 12.194756, 21.308951], [8.122644, 9.523839, 21.307792], [10.099818, 10.19096, 19.871147], [7.445776, 11.542974, 18.25315], [11.468124, 6.184838, 24.336106], [8.819926, 7.514393, 22.74119], [10.775612, 8.185349, 21.299958], [9.487503, 5.523591, 21.295898], [11.469394, 6.19029, 19.850301], [8.811737, 7.527668, 18.230118], [12.843372, 2.194918, 24.334432], [10.192311, 3.52073, 22.735248], [12.158543, 4.192555, 21.294942], [10.87872, 1.53353, 21.311655], [12.848691, 2.197273, 19.857069], [10.212495, 3.526427, 18.258544], [4.821981, 12.874144, 24.343879], [2.182381, 14.216028, 22.761333], [4.161122, 14.894645, 21.317411], [2.864381, 12.212782, 21.336784], [4.83393, 12.879085, 19.886599], [2.163866, 14.234771, 18.371552], [6.175139, 8.855661, 24.335079], [3.53711, 10.197012, 22.746762], [5.507433, 10.873765, 21.298067], [4.217638, 8.195003, 21.304535], [6.185757, 8.865475, 19.853056], [3.485884, 10.22591, 18.328881], [7.538719, 4.85403, 24.327105], [4.896335, 6.190258, 22.726172], [6.862343, 6.85997, 21.271257], [5.584757, 4.190215, 21.285702], [7.545518, 4.864755, 19.835648], [4.866136, 6.203921, 18.251904], [8.907942, 0.857655, 24.328216], [6.262573, 2.192393, 22.727329], [8.228992, 2.856897, 21.278198], [6.9466, 0.182898, 21.302012], [8.909467, 0.86225, 19.865416], [6.291018, 2.172212, 18.241222], [2.252316, 7.523595, 24.328795], [12.745361, 8.852565, 22.751161], [1.560227, 9.524546, 21.319947], [13.429818, 6.848358, 21.311066], [2.246519, 7.517891, 19.8665], [12.736339, 8.843113, 18.309427], [3.622093, 3.529807, 24.328562], [0.96643, 4.859682, 22.738114], [2.930469, 5.52252, 21.283311], [1.672825, 2.862341, 21.299462], [3.614449, 3.516022, 19.837063], [0.954761, 4.856589, 18.255216], [7.399253, 18.230397, 24.340038], [2.341685, 0.865127, 22.745128], [4.30173, 1.52183, 21.274356], [5.455448, 17.566135, 21.311467], [7.390727, 18.216846, 19.851104], [2.344206, 0.865239, 18.238829], [3.46894, 16.894661, 24.342327], [13.977441, 18.229704, 22.749603], [0.387478, 0.199686, 21.308641], [14.668433, 16.232508, 21.337645], [3.476462, 16.893666, 19.883692], [13.998376, 18.235471, 18.33077]]}}, "run_times": ["HSE06 bands of a free sheet in our DFT code, on 12×12 k-points, 2 runs (5 to 6 atoms): 50 to 51 s each on 16 vCPUs (AMD EPYC).", "HSE06 bands of a free sheet with spin–orbit coupling in our DFT code, on 12×12 k-points, 2 runs (5 to 6 atoms): 3,155 to 5,433 s each on 16 vCPUs (Intel Xeon).", "r²SCAN bands of a free sheet with spin–orbit coupling in our DFT code, on 24×24 k-points, 2 runs (5 to 6 atoms): 59 to 75 s each on 16 vCPUs (Intel Xeon).", "relaxation in r²SCAN+rVV10, in our DFT code (159 atoms): 239 s on 32 vCPUs (AMD EPYC).", "single point in r²SCAN+rVV10, in our DFT code, 2 runs (84 to 159 atoms): 47 to 334 s each on 32 vCPUs (AMD EPYC).", "single point in r²SCAN+rVV10, in our DFT code (75 atoms): 90 s on 16 vCPUs (AMD EPYC)."]}